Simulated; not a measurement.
{"series": "The coherent twin boundary on (1 1 1) in fcc Ru, by normal strain", "what_changes": "the normal strain", "about": "These values are gathered from the members' own records, and the series may have further members that aren't given here. A pair of members is compared in the methods that have both. The methods disagree on it if two put it in opposite orders, each by more than any stated margin, and it's otherwise too close to tell if one is within that margin. Signs are counted likewise. A percentage is null where the mean size is within the margin. Agreement between methods doesn't show that they're right.", "quantities": [{"quantity": "the fault's energy, in mJ/m²", "methods_and_checks": [{"for": ["−3% of normal strain", "+3% of normal strain"], "about": "r²SCAN relaxed a member in the DFT code, with plane waves and PAW, and any other functional is a single point on that structure, scaled to its own volume but for HSE06 and TASK. The strain lies along the normal, with the plane's lattice held. Every functional's energy is at r²SCAN's constant normal stress, and counts the work done against that, which is most of the strain's effect, so their agreement on it says little. Against measured intrinsic faults in eight fcc metals, three of them from compilations, the median error was 7% (11 mJ/m²) in r²SCAN, 9% in PBEsol and 21% in RPBE. Other stackings weren't checked, nor any hcp metal but Co. The effect of strain or of carriers hasn't been checked against measurements."}, {"for": ["none"], "about": "r²SCAN relaxed a member in the DFT code, with plane waves and PAW, and any other functional is a single point on that structure, scaled to its own volume but for HSE06 and TASK. Against measured intrinsic faults in eight fcc metals, three of them from compilations, the median error was 7% (11 mJ/m²) in r²SCAN, 9% in PBEsol and 21% in RPBE. Other stackings weren't checked, nor any hcp metal but Co."}], "members": [{"member": "−3% of normal strain", "r2SCAN": -358.0, "PBEsol": -341.0, "RPBE": -328.0, "LDA": -345.0}, {"member": "none", "r2SCAN": -252.0, "PBEsol": -239.0, "RPBE": -222.0, "LDA": -244.0}, {"member": "+3% of normal strain", "r2SCAN": -179.0, "PBEsol": -166.0, "RPBE": -148.0, "LDA": -172.0}], "agreement": {"margin": 2.0, "all methods": {"on_each_member's_sign": {"agree": 3, "disagree": 0}, "on_each_pair's_order": {"agree": 3, "disagree": 0}}, "PBEsol against r2SCAN": {"on_each_member's_sign": {"agree": 3, "disagree": 0}, "on_each_pair's_order": {"agree": 3, "disagree": 0}, "mean_difference": 14.3, "mean_absolute_difference_as_percent_of_the_mean_size": 5.4, "mean_absolute_difference_in_changes_between_members_as_percent_of_their_mean_size": 2.2}, "RPBE against r2SCAN": {"on_each_member's_sign": {"agree": 3, "disagree": 0}, "on_each_pair's_order": {"agree": 3, "disagree": 0}, "mean_difference": 30.3, "mean_absolute_difference_as_percent_of_the_mean_size": 11.5, "mean_absolute_difference_in_changes_between_members_as_percent_of_their_mean_size": 0.6}, "LDA against r2SCAN": {"on_each_member's_sign": {"agree": 3, "disagree": 0}, "on_each_pair's_order": {"agree": 3, "disagree": 0}, "mean_difference": 9.33, "mean_absolute_difference_as_percent_of_the_mean_size": 3.5, "mean_absolute_difference_in_changes_between_members_as_percent_of_their_mean_size": 3.4}}}]}